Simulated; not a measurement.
{"series": "Crystals in I4/mmm with 2 Cu, 2 Si and 1 X in the primitive cell: Hall coefficients", "what_changes": "the element X, and at times its site or the structure's type", "about": "These values are gathered from the members' own records, and the series may have further members that aren't given here. A pair of members is compared in the methods that have both. The methods disagree on it if two put it in opposite orders, each by more than any stated margin, and it's otherwise too close to tell if one is within that margin. Signs are counted likewise. A percentage is null where the mean size is within the margin. Agreement between methods doesn't show that they're right.", "quantities": [{"quantity": "the mean weak-field Hall coefficient at 295 K, for equal mean free paths, in 1e-10 m³/C", "methods_and_checks": ["Plane-wave PAW DFT, on perfect crystals at zero pressure, some of which may really be disordered, or stable only at another pressure or temperature. The main method is r²SCAN. Every method takes the main one's 0 K lattice. The transport is semiclassical, and the scattering isn't calculated: all states are assumed to have equal paths. The mean is a third of the Hall tensor's trace, and is negative for electrons. Our Hall coefficients missed their lab check, which was fixed beforehand for equal paths. In 15 nonmagnetic compounds at room temperature, two of them silicides and none an aluminide, the main method's differed from the measured ones by a median 59%, with one sign wrong, and 5 of 14 elements' signs were wrong too. For equal times the compounds' differed by 57%, with no sign wrong. With the phonons' own scattering they differed by 39%, with no sign wrong, in the 14 that gave a value. Most of the measurements are of films or were read off figures, and three doubtful ones were left out. Other studies of three of our worst misses, which we looked for only afterwards, differ from those used by up to tenfold and lie nearer to ours, so these figures may overstate our errors up to twofold."], "members": [{"member": "CaCu2Si2 (I4/mmm)", "note": "In HSE06 the program warned of a possible lower state, with a gap or unpaired spins, though true metals can get that warning too. None was searched for.", "r²SCAN": 0.676, "PBEsol": 0.743, "LAK": 0.703, "HSE06": 0.649}, {"member": "ScCu2Si2 (I4/mmm)", "r²SCAN": 1.64, "PBEsol": 1.64, "LAK": 1.62, "HSE06": 1.65}, {"member": "SrCu2Si2 (I4/mmm)", "note": "In HSE06 the program warned of a possible lower state, with a gap or unpaired spins, though true metals can get that warning too. None was searched for. In r²SCAN its bands' parts of the mean Hall coefficient for equal paths nearly cancel, so unequal scattering could change even its sign.", "r²SCAN": 0.336, "PBEsol": 0.355, "LAK": 0.338, "HSE06": 0.313, "r²SCAN with spin–orbit coupling": 0.339}, {"member": "YCu2Si2 (I4/mmm)", "r²SCAN": 3.29, "PBEsol": 3.1, "LAK": 3.43, "HSE06": 3.39, "r²SCAN with spin–orbit coupling": 3.3}, {"member": "LaCu2Si2 (I4/mmm)", "r²SCAN": 3.38, "PBEsol": 3.36, "LAK": 3.35, "HSE06": 3.41, "r²SCAN with spin–orbit coupling": 3.38}, {"member": "LuCu2Si2 (I4/mmm)", "r²SCAN": 2.27, "PBEsol": 3.34, "LAK": 1.88, "HSE06": 1.87, "r²SCAN with spin–orbit coupling": 2.25}], "agreement": {"margin": 0.05, "all methods": {"on_each_member's_sign": {"agree": 6, "disagree": 0}, "on_each_pair's_order": {"agree": 12, "disagree": 2, "too_close_to_tell": 1}}, "PBEsol against r²SCAN": {"on_each_member's_sign": {"agree": 6, "disagree": 0}, "on_each_pair's_order": {"agree": 13, "disagree": 1, "too_close_to_tell": 1}, "mean_difference": 0.158, "mean_absolute_difference_as_percent_of_the_mean_size": 11.8, "mean_absolute_difference_in_changes_between_members_as_percent_of_their_mean_size": 27.8}, "LAK against r²SCAN": {"on_each_member's_sign": {"agree": 6, "disagree": 0}, "on_each_pair's_order": {"agree": 14, "disagree": 1}, "mean_difference": -0.0452, "mean_absolute_difference_as_percent_of_the_mean_size": 5.3, "mean_absolute_difference_in_changes_between_members_as_percent_of_their_mean_size": 12.0}, "HSE06 against r²SCAN": {"on_each_member's_sign": {"agree": 6, "disagree": 0}, "on_each_pair's_order": {"agree": 14, "disagree": 0, "too_close_to_tell": 1}, "mean_difference": -0.0517, "mean_absolute_difference_as_percent_of_the_mean_size": 5.1, "mean_absolute_difference_in_changes_between_members_as_percent_of_their_mean_size": 11.4}, "r²SCAN with spin–orbit coupling against r²SCAN": {"on_each_member's_sign": {"agree": 4, "disagree": 0}, "on_each_pair's_order": {"agree": 6, "disagree": 0}, "mean_difference": -0.00175, "mean_absolute_difference_as_percent_of_the_mean_size": 0.4, "mean_absolute_difference_in_changes_between_members_as_percent_of_their_mean_size": 0.9}}}, {"quantity": "the mean weak-field Hall coefficient at 295 K, for equal relaxation times, in 1e-10 m³/C", "methods_and_checks": ["Plane-wave PAW DFT, on perfect crystals at zero pressure, some of which may really be disordered, or stable only at another pressure or temperature. The main method is r²SCAN. Every method takes the main one's 0 K lattice. The transport is semiclassical, and the scattering isn't calculated: all states are assumed to have equal times. The mean is a third of the Hall tensor's trace, and is negative for electrons. Our Hall coefficients missed their lab check, which was fixed beforehand for equal paths. In 15 nonmagnetic compounds at room temperature, two of them silicides and none an aluminide, the main method's differed from the measured ones by a median 59%, with one sign wrong, and 5 of 14 elements' signs were wrong too. For equal times the compounds' differed by 57%, with no sign wrong. With the phonons' own scattering they differed by 39%, with no sign wrong, in the 14 that gave a value. Most of the measurements are of films or were read off figures, and three doubtful ones were left out. Other studies of three of our worst misses, which we looked for only afterwards, differ from those used by up to tenfold and lie nearer to ours, so these figures may overstate our errors up to twofold."], "members": [{"member": "CaCu2Si2 (I4/mmm)", "note": "In HSE06 the program warned of a possible lower state, with a gap or unpaired spins, though true metals can get that warning too. None was searched for.", "r²SCAN": -0.027, "PBEsol": 0.098, "LAK": -0.089, "HSE06": -0.141}, {"member": "ScCu2Si2 (I4/mmm)", "r²SCAN": 1.62, "PBEsol": 1.86, "LAK": 1.66, "HSE06": 1.38}, {"member": "SrCu2Si2 (I4/mmm)", "note": "In HSE06 the program warned of a possible lower state, with a gap or unpaired spins, though true metals can get that warning too. None was searched for. In r²SCAN its bands' parts of the mean Hall coefficient for equal paths nearly cancel, so unequal scattering could change even its sign.", "r²SCAN": 0.462, "PBEsol": 0.535, "LAK": 0.409, "HSE06": 0.354, "r²SCAN with spin–orbit coupling": 0.47}, {"member": "YCu2Si2 (I4/mmm)", "r²SCAN": 1.53, "PBEsol": 1.84, "LAK": 1.35, "HSE06": 1.25, "r²SCAN with spin–orbit coupling": 1.52}, {"member": "LaCu2Si2 (I4/mmm)", "r²SCAN": 2.48, "PBEsol": 2.57, "LAK": 2.47, "HSE06": 2.51, "r²SCAN with spin–orbit coupling": 2.49}, {"member": "LuCu2Si2 (I4/mmm)", "r²SCAN": 0.907, "PBEsol": 1.14, "LAK": 0.979, "HSE06": 0.839, "r²SCAN with spin–orbit coupling": 0.913}], "agreement": {"margin": 0.05, "all methods": {"on_each_member's_sign": {"agree": 5, "disagree": 1}, "on_each_pair's_order": {"agree": 14, "disagree": 0, "too_close_to_tell": 1}}, "PBEsol against r²SCAN": {"on_each_member's_sign": {"agree": 5, "disagree": 0, "too_close_to_tell": 1}, "on_each_pair's_order": {"agree": 14, "disagree": 0, "too_close_to_tell": 1}, "mean_difference": 0.178, "mean_absolute_difference_as_percent_of_the_mean_size": 15.2, "mean_absolute_difference_in_changes_between_members_as_percent_of_their_mean_size": 10.5}, "LAK against r²SCAN": {"on_each_member's_sign": {"agree": 5, "disagree": 0, "too_close_to_tell": 1}, "on_each_pair's_order": {"agree": 15, "disagree": 0}, "mean_difference": -0.0322, "mean_absolute_difference_as_percent_of_the_mean_size": 5.9, "mean_absolute_difference_in_changes_between_members_as_percent_of_their_mean_size": 9.7}, "HSE06 against r²SCAN": {"on_each_member's_sign": {"agree": 5, "disagree": 0, "too_close_to_tell": 1}, "on_each_pair's_order": {"agree": 15, "disagree": 0}, "mean_difference": -0.13, "mean_absolute_difference_as_percent_of_the_mean_size": 12.0, "mean_absolute_difference_in_changes_between_members_as_percent_of_their_mean_size": 12.5}, "r²SCAN with spin–orbit coupling against r²SCAN": {"on_each_member's_sign": {"agree": 4, "disagree": 0}, "on_each_pair's_order": {"agree": 6, "disagree": 0}, "mean_difference": 0.0035, "mean_absolute_difference_as_percent_of_the_mean_size": 0.6, "mean_absolute_difference_in_changes_between_members_as_percent_of_their_mean_size": 0.9}}}, {"quantity": "the transverse magnetoresistance at 295 K, in 10 T and for a path of 10 nm, in %", "methods_and_checks": ["Plane-wave PAW DFT, on perfect crystals at zero pressure, some of which may really be disordered, or stable only at another pressure or temperature. The main method is r²SCAN. Every method takes the main one's 0 K lattice. The transport is semiclassical, and the scattering isn't calculated: all states are assumed to have equal paths. It's a mean over three axes at right angles, and has no lab check."], "members": [{"member": "CaCu2Si2 (I4/mmm)", "note": "In HSE06 the program warned of a possible lower state, with a gap or unpaired spins, though true metals can get that warning too. None was searched for.", "r²SCAN": 0.49, "PBEsol": 0.5, "LAK": 0.47, "HSE06": 0.48}, {"member": "ScCu2Si2 (I4/mmm)", "r²SCAN": 0.42, "PBEsol": 0.61, "LAK": 0.4, "HSE06": 0.36}, {"member": "SrCu2Si2 (I4/mmm)", "note": "In HSE06 the program warned of a possible lower state, with a gap or unpaired spins, though true metals can get that warning too. None was searched for.", "r²SCAN": 0.47, "PBEsol": 0.49, "LAK": 0.45, "HSE06": 0.46, "r²SCAN with spin–orbit coupling": 0.46}, {"member": "YCu2Si2 (I4/mmm)", "r²SCAN": 0.73, "PBEsol": 0.7, "LAK": 0.78, "HSE06": 0.77, "r²SCAN with spin–orbit coupling": 0.73}, {"member": "LaCu2Si2 (I4/mmm)", "r²SCAN": 0.77, "PBEsol": 0.81, "LAK": 0.71, "HSE06": 0.87, "r²SCAN with spin–orbit coupling": 0.76}, {"member": "LuCu2Si2 (I4/mmm)", "r²SCAN": 0.56, "PBEsol": 0.93, "LAK": 0.41, "HSE06": 0.42, "r²SCAN with spin–orbit coupling": 0.56}], "agreement": {"margin": 0.01, "all methods": {"on_each_member's_sign": {"agree": 6, "disagree": 0}, "on_each_pair's_order": {"agree": 6, "disagree": 7, "too_close_to_tell": 2}}, "PBEsol against r²SCAN": {"on_each_member's_sign": {"agree": 6, "disagree": 0}, "on_each_pair's_order": {"agree": 10, "disagree": 4, "too_close_to_tell": 1}, "mean_difference": 0.1, "mean_absolute_difference_as_percent_of_the_mean_size": 19.2, "mean_absolute_difference_in_changes_between_members_as_percent_of_their_mean_size": 98.5}, "LAK against r²SCAN": {"on_each_member's_sign": {"agree": 6, "disagree": 0}, "on_each_pair's_order": {"agree": 11, "disagree": 3, "too_close_to_tell": 1}, "mean_difference": -0.0367, "mean_absolute_difference_as_percent_of_the_mean_size": 9.3, "mean_absolute_difference_in_changes_between_members_as_percent_of_their_mean_size": 43.1}, "HSE06 against r²SCAN": {"on_each_member's_sign": {"agree": 6, "disagree": 0}, "on_each_pair's_order": {"agree": 13, "disagree": 2}, "mean_difference": -0.0133, "mean_absolute_difference_as_percent_of_the_mean_size": 10.5, "mean_absolute_difference_in_changes_between_members_as_percent_of_their_mean_size": 57.7}, "r²SCAN with spin–orbit coupling against r²SCAN": {"on_each_member's_sign": {"agree": 4, "disagree": 0}, "on_each_pair's_order": {"agree": 6, "disagree": 0}, "mean_difference": -0.005, "mean_absolute_difference_as_percent_of_the_mean_size": 0.8, "mean_absolute_difference_in_changes_between_members_as_percent_of_their_mean_size": 3.7}}}]}